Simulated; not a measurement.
{"formula": "C18H10F6", "space_group": "P-1", "property": "refractive index and optical absorption", "method": {"name": "r²SCAN+rVV10 by independent particles, moved to HSE06's gap, without excitons, local fields, phonons or spin–orbit coupling", "program": "dft", "known_error": "In our tests on three crystals of molecules or rare-gas atoms the refractive index was 6 to 9% too high, partly because their relaxed cells are denser than the measured ones."}, "notes": ["Local fields, which are strong in a molecule or a molecular ion, would lower the index most along its bonds, and can halve the birefringence.", "The onsets rest on HSE06's gap, which is too narrow in such crystals, and leave out excitons, which lower a real edge and so take back much of that error, or reverse it. In our two tests, that gap lay 0.3 and 0.4 eV above the measured edge of absorption.", "Coordinates of k are in the reciprocal axes of the conventional cell."], "caution": "The crystal's structure or ground state is in some doubt; see the notes after the results.", "values": {"refractive_index_at_long_wavelengths": 2.09, "electronic_permittivity": 4.75, "refractive_index_at_589_nm": 2.77, "refractive_index_at_589_nm_by_polarisation": {"at 22° from b": 1.6, "at 35° from a": 1.88, "at 51° from c": 4.83}, "birefringence_at_long_wavelengths": 1.421, "birefringence_at_589_nm": 3.236, "abbe_number": null, "onset_of_direct_absorption_at_1_per_μm_eV": 1.96, "onset_above_band_gap_eV": 0.0, "onset_of_direct_absorption_at_10_per_μm_eV": 2.01, "direct_absorption_at_589_nm_per_μm": 18, "efficiency_of_an_ideal_solar_cell_0.5_μm_thick_by_direct_absorption_percent": 23.6}, "structure": {"cell": {"a": 6.863, "b": 6.958, "c": 7.226, "alpha": 87.67, "beta": 79.6, "gamma": 78.7}, "sites": [["C", "2i", 0.0207, 0.3215, 0.2956], ["C", "2i", 0.0241, 0.2357, 0.9674], ["C", "2i", 0.1197, 0.2524, 0.1204], ["C", "2i", 0.1208, 0.1563, 0.785], ["C", "2i", 0.1866, 0.7019, 0.9921], ["C", "2i", 0.1869, 0.6207, 0.6799], ["C", "2i", 0.2956, 0.6294, 0.8218], ["C", "2i", 0.3215, 0.1106, 0.7153], ["C", "2i", 0.3997, 0.023, 0.5359], ["H", "2i", 0.0174, 0.1291, 0.696], ["H", "2i", 0.104, 0.3317, 0.4072], ["H", "2i", 0.2932, 0.9892, 0.4529], ["H", "2i", 0.431, 0.1391, 0.7963], ["H", "2i", 0.4579, 0.5846, 0.7997], ["F", "2i", 0.2865, 0.5544, 0.5103], ["F", "2i", 0.2899, 0.7146, 0.1314], ["F", "2i", 0.3213, 0.195, 0.0985]], "relaxed_in": "r²SCAN+rVV10", "starting_structure": "a measured one from the Crystallography Open Database"}, "ground_state": {"method": "r²SCAN+rVV10", "program": "dft", "energy_above_hull_meV_per_atom": 291, "magnetic_order": "none"}, "notes_on_the_results": {"notes": ["Every transition is moved up by 0.52 eV, which makes the least direct gap 1.96 eV, as in HSE06. That is also its band gap.", "The transition across r²SCAN+rVV10's least direct gap, at the zone-boundary point k = (0, 0.5, 0.5), is allowed: its Kane energy 2|p|²/m is 3.55 eV, as a mean over polarisations.", "Some polarisation reaches 1 per μm at 1.96 eV, and at 3.72 eV all of them do, a spread of 1.75 eV. The first polarisation lies at 50° from c and the last at 47° from b, 83° apart.", "Up to 9 eV, the mean ε₂, smoothed by 0.1 eV, has peaks of 8.0 at 2.6 eV, 1.0 at 4.4 eV, 3.6 at 5.8 eV and 1.3 at 6.6 eV.", "Light of 589 nm lies above the direct gap, so the index there is the real part of a complex one, which we haven't tested and which can change fast with the wavelength. The mean index doesn't rise from 656 nm to 486, where it is 2.72 and 2.49, so it has no Abbe number.", "The mean indices, the absorption, its onsets and the efficiency are from n and k averaged over the three principal polarisations, whose permittivities are the eigenvalues of the complex tensor. The electronic permittivity is the mean of those eigenvalues in the static limit, and so needn't be the mean index squared. At 589 nm the three polarisations have indices of 1.60, 1.88 and 4.83, and coefficients 4πk/λ of 0.23, 0.02 and 53 per μm. The onsets that are given for single polarisations are for linear ones, which needn't be these. Where the polarisations differ much, a real film or powder can be far from their mean, depending on its grains' size and orientation.", "Sunlight (AM1.5G) offers 15.4 mA/cm² above the band gap of 1.96 eV, of which a film 500 nm thick on a mirror, with no reflection at its front, absorbs 15.4. With only the radiative loss of a perfect absorber with that gap, a film's efficiency would be 23.6%.", "The remaining notes are on the crystal's structure and ground state.", "Its volume ends 6% smaller than in the measured structure from which it began. The calculation leaves out thermal and zero-point expansion.", "In our tests on crystals of molecules, so narrow a gap in r²SCAN+rVV10 was typically 25 to 40% narrower than HSE06's, which may itself be too narrow."]}, "run_times": {"this_property": ["HSE06 single point with band energies (34 atoms, 48 k-points, bands at 6 k-points): 23 s on 32 vCPUs (AMD EPYC).", "r²SCAN+rVV10 single point with independent-particle optics (34 atoms, 60 k-points, 144 bands, k·p interpolation between the k-points): 21 s on 16 vCPUs (AMD EPYC).", "r²SCAN+rVV10 single point with independent-particle optics (34 atoms, 60 k-points, 1 k-point for the optics, 41 empty bands): 14 s on 16 vCPUs (AMD EPYC).", "Together these used 22 vCPU-minutes."]}}